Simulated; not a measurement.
{"formula": "P2S5", "space_group": "C2/c", "property": "effective masses", "method": {"name": "r²SCAN+rVV10 without spin–orbit coupling or phonons, as the bare bands' conductivity masses, averaged over each edge's carriers at 300 K", "program": "The DFT code and BoltzTraP2 26.3.1", "known_error": "In our tests against HSE06 with spin–orbit coupling, r²SCAN's mean masses were 8% off for the electrons of 12 semiconductors and 13% off for the holes of nine, which were mostly too light."}, "notes": ["A carrier's mass is the harmonic mean over directions.", "The distance to the next band is the least at one k-point, among the states within 0.1 eV of the edge.", "Coordinates of k are in the reciprocal axes of the conventional cell.", "The remaining notes are on the crystal's structure and ground state.", "The gap in r²SCAN+rVV10 is typically 20 to 30% too narrow, by our tests."], "caution": "The crystal's structure or ground state is in some doubt; see the notes after the results.", "values": {"electron_mass_mₑ": 2.0, "electron_masses_by_direction_mₑ": {"at 11° from [10−1]": 1.4, "at 5° from [101]": 1.8, "along b": 4.3}, "electron_density_of_states_mass_mₑ": 4.5, "effective_density_of_conduction_states_at_300_K_per_cm3": 2.4e+20, "conduction_bottom_at": "near k = (0.36, 0.24, 0.18)", "distance_to_the_next_conduction_band_eV": 0.03, "hole_mass_mₑ": 1.9, "hole_masses_by_direction_mₑ": {"at 10° from the normal to the bc plane": 1.1, "along b": 2.2, "at 10° from c": 4.7}, "hole_density_of_states_mass_mₑ": 3.3, "effective_density_of_valence_states_at_300_K_per_cm3": 1.5e+20, "valence_top_at": "near k = (0.07, 0, 0.24)", "distance_to_the_next_valence_band_eV": 0.0}, "structure": {"cell": {"a": 12.121, "b": 6.321, "c": 9.35, "beta": 116.41}, "sites": [["P", "8f", 0.1393, 0.1227, 0.4202], ["S", "4e", 0, 0.3206, 0.25], ["S", "8f", 0.1015, 0.1636, 0.9461], ["S", "8f", 0.2023, 0.3279, 0.6206]], "relaxed_in": "r²SCAN+rVV10", "starting_structure": "a calculated one from the Open Quantum Materials Database"}, "ground_state": {"method": "r²SCAN+rVV10", "program": "dft", "energy_above_hull_meV_per_atom": 39, "magnetic_order": "none"}, "notes_on_the_results": {"notes": ["The remaining notes are on the crystal's structure and ground state.", "The crystal's relaxation moved far from the starting structure.", "The crystal lies 39 meV per atom above another structure of this formula, one from the Materials Project in space group P-1, made of separate P₄S₁₀ molecules."]}, "run_times": {"this_property": ["r²SCAN+rVV10 single point with band energies, 6 runs (14 atoms, 30 k-points): from 6 s (bands at 57 k-points) to 58 s (bands at 266 k-points) on 16 vCPUs, summing to 1.9 min.", "r²SCAN+rVV10 single point with band energies (14 atoms, 30 k-points, bands at 2 k-points): 7 s on 4 vCPUs (AMD EPYC).", "BoltzTraP2, band interpolation and Boltzmann transport (14 atoms, 6 bands, 651 irreducible k-points): 28 s on 4 vCPUs (AMD EPYC).", "Together these used 32 vCPU-minutes."]}}